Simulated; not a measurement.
{"formula": "C15H19NO4", "space_group": "P-1", "property": "relaxed structure and formation energy", "method": {"name": "r²SCAN+rVV10", "program": "dft", "known_error": "On molecular and organic crystals with hydrogen in our tests, none with a Hubbard U, it put 14 formation energies 0.1 eV per atom below their measured enthalpies, and made volumes 5% too small, on average. Its competing phases and elements may have used any of our builds. Put on one zero, their energies agreed within 0.13 meV per atom in nine of ten, but about one magnetic run in fifty ended in another state."}, "notes": ["The hull is built from a list of measured and predicted phases of these elements, in the same method. Most of those were relaxed by a learned potential and then loosely by DFT, which in a few left the potential's cell as it was.", "The formation energy leaves out zero-point energy, which matters with so much hydrogen, and in our tests those of compounds rich in N–H bonds lay 0.06 to 0.19 eV per atom below their measured enthalpies.", "The cohesive energy is relative to free atoms, and not to free molecules.", "An organic compound can lie far above the hull and still keep, since its bonds change only over high barriers.", "The groups are judged by their atoms' distances, and leave out bonds to metals.", "A label such as C1 counts that element's sites, in the structure's order.", "The formation energy is relative to graphite, H₂ molecules, O₂ molecules and N₂ molecules.", "Our list of phases has no other structure of this formula, so none was compared.", "In a crystal of molecules, the gap in r²SCAN+rVV10 was typically 35 to 45% narrower than by G₀W₀ in our tests."], "structure": {"cell": {"a": 7.205, "b": 8.173, "c": 11.488, "alpha": 100.84, "beta": 97.22, "gamma": 104.3}, "sites": [["C", "2i", -0.0054, 0.1835, 0.0836], ["C", "2i", 0.0176, 0.6255, 0.183], ["C", "2i", 0.0806, 0.7975, 0.4407], ["C", "2i", 0.077, 0.2781, 0.0028], ["C", "2i", 0.1137, 0.1514, 0.1763], ["C", "2i", 0.1431, 0.6374, 0.3971], ["C", "2i", 0.1948, 0.6261, 0.2709], ["C", "2i", 0.279, 0.3414, 0.0187], ["C", "2i", 0.2934, 0.9513, 0.8519], ["C", "2i", 0.3128, 0.6241, 0.4871], ["C", "2i", 0.3152, 0.2136, 0.1896], ["C", "2i", 0.3879, 0.7556, 0.269], ["C", "2i", 0.3978, 0.3088, 0.1119], ["C", "2i", 0.4471, 0.2538, 0.6369], ["C", "2i", 0.5002, 0.761, 0.4884], ["H", "2i", 0.0252, 0.0899, 0.4337], ["H", "2i", 0.0168, 0.5283, 0.3926], ["H", "2i", 0.0513, 0.0752, 0.2362], ["H", "2i", 0.1956, 0.7577, 0.0873], ["H", "2i", 0.2129, 0.4957, 0.2438], ["H", "2i", 0.2475, 0.0665, 0.8418], ["H", "2i", 0.259, 0.858, 0.7648], ["H", "2i", 0.2752, 0.6336, 0.577], ["H", "2i", 0.331, 0.4946, 0.4583], ["H", "2i", 0.3401, 0.4135, 0.9563], ["H", "2i", 0.315, 0.152, 0.6357], ["H", "2i", 0.3713, 0.8871, 0.2847], ["H", "2i", 0.4069, 0.1867, 0.2616], ["H", "2i", 0.4282, 0.7261, 0.1801], ["H", "2i", 0.3803, 0.2515, 0.4485], ["H", "2i", 0.4489, 0.9883, 0.8866], ["H", "2i", 0.4125, 0.3772, 0.6642], ["H", "2i", 0.4453, 0.6413, 0.8763], ["H", "2i", 0.4827, 0.89, 0.5222], ["O", "2i", 0.0142, 0.8001, 0.5427], ["O", "2i", 0.0896, 0.9158, 0.3874], ["O", "2i", 0.1474, 0.444, 0.8034], ["O", "2i", 0.2028, 0.873, 0.9386], ["N", "2i", 0.055, 0.7016, 0.0896]], "relaxed_in": "r²SCAN+rVV10", "before_relaxation": {"source": "a measured one from the Crystallography Open Database", "space_group": "P-1", "cell": {"a": 7.356, "b": 8.363, "c": 11.713, "alpha": 100.45, "beta": 97.23, "gamma": 104.04}, "sites": [["C", "2i", 0.0033, 0.1873, 0.0851], ["C", "2i", 0.0112, 0.6347, 0.1811], ["C", "2i", 0.077, 0.7993, 0.4366], ["C", "2i", 0.0829, 0.2774, 0.0051], ["C", "2i", 0.12, 0.1594, 0.1774], ["C", "2i", 0.1352, 0.6414, 0.3915], ["C", "2i", 0.1845, 0.633, 0.2673], ["C", "2i", 0.2792, 0.341, 0.0209], ["C", "2i", 0.282, 0.9449, 0.8525], ["C", "2i", 0.3015, 0.6241, 0.4782], ["C", "2i", 0.316, 0.2224, 0.191], ["C", "2i", 0.3745, 0.759, 0.2662], ["C", "2i", 0.3956, 0.313, 0.1143], ["C", "2i", 0.4643, 0.2565, 0.6437], ["C", "2i", 0.4858, 0.7551, 0.4791], ["H", "2i", 0.015, 0.098, 0.4413], ["H", "2i", 0.0261, 0.5444, 0.3865], ["H", "2i", 0.0673, 0.0988, 0.23], ["H", "2i", 0.164, 0.7508, 0.0824], ["H", "2i", 0.2039, 0.5208, 0.2431], ["H", "2i", 0.239, 0.0423, 0.8436], ["H", "2i", 0.2503, 0.865, 0.7781], ["H", "2i", 0.2711, 0.6376, 0.557], ["H", "2i", 0.3185, 0.5119, 0.4558], ["H", "2i", 0.333, 0.4023, 0.9689], ["H", "2i", 0.3503, 0.1673, 0.6407], ["H", "2i", 0.3612, 0.873, 0.2841], ["H", "2i", 0.3945, 0.2032, 0.2528], ["H", "2i", 0.4064, 0.7383, 0.188], ["H", "2i", 0.4116, 0.262, 0.468], ["H", "2i", 0.4175, 0.9785, 0.8783], ["H", "2i", 0.4369, 0.3639, 0.6691], ["H", "2i", 0.4729, 0.6444, 0.8753], ["H", "2i", 0.4727, 0.8672, 0.5084], ["O", "2i", 0.0148, 0.7994, 0.5376], ["O", "2i", 0.0849, 0.9163, 0.3871], ["O", "2i", 0.1493, 0.4289, 0.8042], ["O", "2i", 0.1915, 0.8689, 0.9376], ["N", "2i", 0.0474, 0.7046, 0.088]]}}, "values": {"formation_energy_eV_per_atom": -0.292, "energy_above_hull_meV_per_atom": 141, "cohesive_energy_eV_per_atom": 4.81, "band_gap_eV": 3.54, "gap_is_direct": false, "least_direct_gap_eV": 3.58, "density_g_per_cm3": 1.45, "volume_Å3_per_atom": 8.12, "magnetic_order": "none", "covalent_groups_of_non_metals_per_formula_unit": {"C15H19NO4": 1}, "dimensions_of_bonding": 0, "is_polar": false, "nearest_neighbours_Å": {"H–N": 1.01, "H–O": 1.01, "C–H": 1.08, "C–O": 1.23, "C–C": 1.39}, "neighbours": {"C1": "1 O at 1.36 Å and 2 C at 1.39 and 1.41 Å", "C2": "1 O at 1.23 Å, 1 N at 1.36 Å and 1 C at 1.52 Å", "C3": "2 O at 1.23 and 1.32 Å (122° apart) and 1 C at 1.51 Å", "C4": "2 C at 1.39 and 1.41 Å and 1 N at 1.40 Å", "C5, C8, C11 and C13": "1 H at 1.08 Å and 2 C at 1.39 Å (C–C–C 120 to 121°)", "C6 and C7": "1 H at 1.09 to 1.10 Å and 3 C at 1.51 to 1.54 Å", "C9": "3 H (2 at 1.09 and 1 at 1.10 Å) and 1 O at 1.42 Å", "C10, C12, C14 and C15": "2 H at 1.09 to 1.10 Å (106 to 108° apart) and 2 C at 1.52 to 1.54 Å (C–C–C 111 to 112°)", "H1": "1 O at 1.01 Å, facing 1 O at 1.62 Å (O–H···O 176°)", "H2, H3, H5, H6, H7, H8, H9, H10, H11, H12, H13, H14, H15, H16, H17, H18 and H19": "1 C at 1.08 to 1.10 Å", "H4": "1 N at 1.01 Å, with 1 O to the side at 2.10 Å (N–H···O 108°)", "O1": "1 H at 1.01 Å and 1 C at 1.32 Å", "O2 and O3": "1 C at 1.23 Å", "O4": "2 C at 1.36 and 1.42 Å (117° apart)", "N": "1 H at 1.01 Å and 2 C at 1.36 and 1.40 Å (C–N–C 129°)"}, "lowest_mixture_of_other_formulas": [{"formula": "C", "share_of_atoms": 0.333}, {"formula": "CH4", "space_group": "I-43m", "share_of_atoms": 0.256, "formation_energy_eV_per_atom": -0.258, "structure_is_from": "the Materials Project"}, {"formula": "H2O", "space_group": "R-3", "share_of_atoms": 0.231, "formation_energy_eV_per_atom": -1.067, "structure_is_from": "the Materials Project"}, {"formula": "NH3·H2O", "space_group": "Pbca", "share_of_atoms": 0.179, "formation_energy_eV_per_atom": -0.675}], "energy_above_that_mixture_meV_per_atom": 141}, "measured": ["Measured at 200 K: a = 7.356 Å, b = 8.363 Å, c = 11.713 Å, α = 100.45°, β = 97.23° and γ = 104.04° (Smith and Wermuth, Acta Crystallographica C, 2012; COD 2018593). The relaxed volume is 6.4% smaller. In the measured cell, the relaxed fractional coordinates put every atom but H within 0.14 Å of its measured place, and every H within 0.29 Å. A measured place of H is often rough, above all where it was found with X-rays, which hardly see H and put it too near the atom that it is bonded to."], "notes_on_the_results": {"notes": ["DFT reaches this structure both by itself and after a learned potential has taken the relaxation's first steps. No distortion of lower symmetry was looked for, except any that an order of spins or orbitals brings, so the crystal may be unstable against one.", "Its volume ends 6% smaller than in the measured structure from which it began. The calculation leaves out thermal and zero-point expansion.", "The strongest bonds, judged by their lengths, form separate C₁₅H₁₉O₄N groups, and the shortest contact between those is H–O at 1.62 Å. Between atoms other than H it is O–O at 2.63 Å.", "No moments survive from a start with parallel spins.", "The band gap is indirect, from the zone-boundary point k = (0.5, −0.5, 0) to Γ. The least direct gap lies at the zone-boundary point k = (0.5, −0.5, 0.5). Here k is in the reciprocal axes of the conventional cell."]}, "run_times": {"relaxation_and_ground_state": ["The learned potential PET-MAD, first guess at the structure, which DFT may not use (78 atoms): 79 s on 4 vCPUs (AMD EPYC).", "r²SCAN+rVV10 single point, 2 runs (78 atoms, 18 k-points, spin-polarised): 12 to 16 s each on 16 vCPUs (AMD EPYC).", "r²SCAN+rVV10 relaxation, 5 runs (78 atoms): from 7 s (18 k-points, 2 steps) to 1.9 min (18 k-points, 15 steps) on 16 vCPUs, summing to 3.5 min.", "r²SCAN+rVV10 single point with band energies, 3 runs (78 atoms, 18 k-points): from 15 s (bands at 66 k-points) to 22 s (bands at 94 k-points) on 16 vCPUs, summing to 58 s.", "Together these used 84 vCPU-minutes."]}}